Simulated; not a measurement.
{"formula": "LiFeP2O7", "space_group": "C2", "property": "refractive index and optical absorption", "method": {"name": "r²SCAN+U by independent particles, moved to HSE06's gap, without excitons, local fields, phonons or spin–orbit coupling", "program": "dft", "known_error": "We have no test on magnets, and in our tests on 54 other crystals with direct gaps over 1.2 eV, it missed the refractive index measured below the gap by 3% on average."}, "notes": ["In a magnet one shift for all transitions is crude, and those within an ion's own shell, which colour many such crystals, are missing.", "The onsets share the error of HSE06's gap. In our tests on 44 magnetic insulators of 3d metals, HSE06 missed the measured gap, mostly an edge of absorption, by 0.7 eV on average, and was usually too wide.", "The remaining notes are on the crystal's structure and ground state.", "In our tests on oxides, the gap in r²SCAN with a U missed measured ones by 0.5 eV on average, and was about as often too wide as too narrow.", "r²SCAN+U can choose the wrong magnetic order, or give one to a crystal that really has none."], "values": {"refractive_index_at_long_wavelengths": 1.75, "electronic_permittivity": 3.08, "refractive_index_at_589_nm": 1.79, "refractive_index_at_589_nm_by_polarisation": {"at 28° from a": 1.76, "at 42° from c": 1.8, "along b": 1.81}, "birefringence_at_long_wavelengths": 0.043, "birefringence_at_589_nm": 0.049, "abbe_number": 27, "onset_of_direct_absorption_at_1_per_μm_eV": 4.06, "onset_above_band_gap_eV": 0.0, "onset_of_direct_absorption_at_10_per_μm_eV": 4.18, "direct_absorption_at_589_nm_per_μm": 0, "efficiency_of_an_ideal_solar_cell_0.5_μm_thick_by_direct_absorption_percent": 0.0}, "structure": {"cell": {"a": 6.523, "b": 8.125, "c": 4.511, "beta": 103.65}, "sites": [["Li", "2a", 0, 0, 0], ["Fe", "2a", 0, 0.3753, 0], ["P", "4c", 0.2084, 0.7101, 0.4102], ["O", "2b", 0, 0.7753, 0.5], ["O", "4c", 0.1275, 0.1937, 0.2885], ["O", "4c", 0.1701, 0.5449, 0.2536], ["O", "4c", 0.2492, 0.8467, 0.1991]], "relaxed_in": "r²SCAN+U (U = 2.5 eV on Fe)", "starting_structure": "a calculated one from the Materials Project"}, "ground_state": {"method": "r²SCAN+U", "program": "dft", "energy_above_hull_meV_per_atom": 0, "magnetic_order": "antiferromagnetic"}, "notes_on_the_results": {"notes": ["Every transition is moved up by 1.15 eV, which makes the least direct gap 4.06 eV, as in HSE06. That is also its band gap.", "The transition across r²SCAN+U's least direct gap is weak: its Kane energy 2|p|²/m is 0.12 eV, as a mean over polarisations. No transition at that point up to 3.0 eV higher has a mean Kane energy of 1 eV.", "Some polarisation reaches 1 per μm at 4.06 eV, and at 4.17 eV all of them do, a spread of 0.11 eV. The first polarisation lies nearly perpendicular to the bc plane and the last at 11° from c, 86° apart.", "Up to 11 eV, the mean ε₂, smoothed by 0.1 eV, has peaks of 1.9 at 4.5 eV, 2.0 at 5.5 eV and 0.54 at 8.4 eV."]}, "run_times": {"this_property": ["HSE06 single point with band energies (22 atoms, 30 k-points, bands at 4 k-points, spin-polarised): 44 s on 16 vCPUs (Intel Xeon).", "r²SCAN+U single point with independent-particle optics (22 atoms, 180 k-points, 137 bands, k·p interpolation between the k-points, spin-polarised): 96 s on 16 vCPUs (Intel Xeon).", "r²SCAN+U single point with independent-particle optics (22 atoms, 180 k-points, 1 k-point for the optics, 42 empty bands, spin-polarised): 45 s on 16 vCPUs (Intel Xeon).", "Together these used 49 vCPU-minutes."]}}